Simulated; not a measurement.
{"property": "hyperfine couplings of a paramagnetic defect, as ESR and ENDOR would see them", "host": "crystalline InGaZnO₄, with Ga and Zn ordered in rows", "formula": "InGaZnO4", "defect": "Sn on a site of In next to a vacancy of Ga", "symbol": "Sn_In–v_Ga", "charge": -1, "spin_S": "1/2", "lies_on": "site 2 of In's 2 kinds (6 O at a mean 2.19 Å in the crystal)", "method": "Every coupling is calculated by DFT, and not measured, in the plane-wave PAW program VASP 6.6.1 (a patched build), with the tensors as in Szász, Hornos, Marsman and Gali (Phys. Rev. B 88, 075202). Each is under its method's name: the screened hybrid HSE06; DD-PBE0, an unscreened hybrid with a share of 1/ε∞ = 0.247 of exact exchange (with ε∞ from r²SCAN in our DFT code); the meta-GGA r²SCAN; or the GGA PBEsol. With less exact exchange a trapped carrier tends to spread further. The cell has 168 sites, on r²SCAN's lattice from our DFT code, with the Γ point alone, a cutoff of 405 eV and the PAW files Ga_d_GW, In_d, O, Sn_d_GW and Zn_GW. The starting structure and the spin came from an earlier search over sites, shapes and spins, in r²SCAN and HSE06 in our DFT code. HSE06 relaxed it at that spin, aiming at forces under 0.05 eV/Å. Each method was then made self-consistent at that one structure and spin, from HSE06's orbitals. The contact term includes VASP's perturbative term for the core's polarisation at O, which VASP finds with a GGA's potential in every method. It leaves out the frozen core's polarisation at Ga, In, Sn and Zn. The calculation is scalar-relativistic, with no spin–orbit coupling, and so has no g shift and no orbital term. It has no vibrations either. Nuclear spins, moments and abundances are from EasySpin's table, after Stone (IAEA INDC(NDS)-0658 and 0650). For Zn the quadrupole moment is from Stone's later table (INDC(NDS)-0833).", "lab_check": "For nuclei other than transition-metal guests' own, the method passed its check against 73 measured couplings of 45 centres: HSE06's median error in a coupling's size was 7%, with 65 within 30%. DD-PBE0's was 7%, r²SCAN's 10% and PBEsol's 19%. HSE06's median error in 16 measured quadrupole couplings' sizes was 8%, and 58 of 71 centres had the point group of their source's model. Signs weren't checked, and many of the measured values were read from abstracts or from others' tables. Another 8 measured centres have no finished calculation.", "known_error": "In tests in HSE06 on a few centres, the largest coupling of the atom with the most spin changed by up to 7% in a cell twice as large (5 centres, in SiC, AlN, Si₃N₄ and HfO₂), by up to 3% with a higher cutoff and finer grids (9 centres), and by under 1% when relaxed further (10). In the first two of those tests, weaker couplings changed by up to 11% and 6%. All of those were at the Γ point. For five more centres in smaller cells of InGaZnO₄, In₂O₃ and ZnO, three of them at a mean-value point, the higher cutoff and finer grids changed none by over 4%. In narrower gaps the spin reaches further, and the errors are larger: for Se⁺ in Si, in PBEsol, 512 sites on a mesh changed the nearest Si's coupling by about 20%, and a weaker one by over a factor of two. Each PAW file was tested on a few small radicals or free ions, against all-electron X2C in PySCF in the same functional, with the coupling's operator by our own code. Each isotope below has VASP's error in a for the worst test with s-like spin, and for the worst with pure p or d spin, whose a comes from polarisation alone, where there was such a test. Those errors are percentages of the all-electron HSE06 value, and a positive one lies on the side away from zero. With p or d spin, much of r²SCAN's and PBEsol's difference from HSE06 in a is this error in the core's treatment, so b and the atoms' spins compare the functionals more fairly. The field gradients weren't tested in that way. Quadrupole couplings of B, Zn, Ga, Ge and In may be somewhat off. Searching 61 defects again, with three times the random moves, found a lower state at 7 of their 183 stable charges (4%).", "definitions": "Couplings are for H = S·A·I, with the state's whole spin S, and include the sign of the isotope's magnetic moment. The isotropic part a is the contact term. The axial part b is half of the dipolar principal value of largest size, so an axial tensor has a + 2b along its axis and a − b across it. At g = 2, 28.0 MHz splits a line by 1 mT. Vzz is the electric field gradient's principal value of largest size, and η is |Vxx − Vyy|/|Vzz|. In the methods other than HSE06, b and Vzz are from the principal values whose axes lie nearest to HSE06's. An atom's spin is the net spin, in electrons, of all the space that is nearer to it than to any other atom, so a vacancy's is shared among its neighbours. The parts by angular momentum are those within its PAW sphere, which misses much of a diffuse orbital and can take in some of a neighbour's. Places are in Å from the defect's middle. They and the axes are in the Cartesian frame of the primitive cell below. A small v is a vacancy.", "notes": ["In PBEsol the electrons didn't converge, or VASP stopped with an error, so no values are given there."], "structure_in_HSE06": {"in_words": "One Sn lies on a 6-fold site of In, with 6 O at 2.01 to 2.14 Å. A 5-fold site of Ga is empty, 3.60 Å from the Sn.", "atoms_as_element_x_y_z_spin": ["Sn 0.00 0.94 -1.54 0.00", "O 0.00 -0.84 -0.61 0.01", "O 1.57 1.87 -0.55 0.00", "O -1.77 -1.95 1.94 0.88", "O -1.60 0.10 -2.58 0.00", "O -1.55 1.87 -0.45 0.00", "O 0.00 2.76 -2.63 0.00", "O 1.60 0.10 -2.67 0.00", "O -0.04 1.18 1.92 0.00", "O 1.83 -2.05 1.90 0.00", "O -0.06 -0.98 4.19 0.00"]}, "spin_on_all_atoms_by_element": {"HSE06": {"Ga": -0.01, "In": 0.0, "O": 0.99, "Sn": 0.0, "Zn": 0.01}, "DD-PBE0": {"Ga": -0.01, "In": 0.0, "O": 0.99, "Sn": 0.0, "Zn": 0.01}, "r²SCAN": {"Ga": -0.01, "In": 0.0, "O": 0.97, "Sn": 0.0, "Zn": 0.04}}, "isotopes": {"¹¹⁹Sn": {"I": "1/2", "γ/2π_MHz/T": -15.966, "natural_abundance_percent": 8.59, "tests_on_radicals": {"with s-like spin": {"all_electron_a_in_HSE06_MHz": -4108, "VASP's_error_percent": {"HSE06": -2, "r²SCAN": -3, "PBEsol": 4}}, "with pure p spin": {"all_electron_a_in_HSE06_MHz": -1134, "VASP's_error_percent": {"HSE06": -9, "r²SCAN": -22, "PBEsol": 8}}, "VASP's_error_in_b_in_HSE06_percent": 0}}, "¹⁷O": {"I": "5/2", "γ/2π_MHz/T": -5.774, "Q_barn": -0.0256, "natural_abundance_percent": 0.038, "tests_on_radicals": {"with s-like spin": {"all_electron_a_in_HSE06_MHz": -275, "VASP's_error_percent": {"HSE06": 3, "r²SCAN": 15, "PBEsol": 6}}, "with pure p spin": {"all_electron_a_in_HSE06_MHz": -58.8, "VASP's_error_percent": {"HSE06": 5, "r²SCAN": 69, "PBEsol": 19}}, "VASP's_error_in_b_in_HSE06_percent": 2}}, "⁶⁹Ga": {"I": "3/2", "γ/2π_MHz/T": 10.248, "Q_barn": 0.171, "natural_abundance_percent": 60.108, "tests_on_radicals": {"with s-like spin": {"all_electron_a_in_HSE06_MHz": 1783, "VASP's_error_percent": {"HSE06": -1, "r²SCAN": -3, "PBEsol": 0}}, "with pure p spin": {"all_electron_a_in_HSE06_MHz": -310, "VASP's_error_percent": {"HSE06": 22, "r²SCAN": 31, "PBEsol": 5}}, "VASP's_error_in_b_in_HSE06_percent": -2}}, "⁶⁷Zn": {"I": "5/2", "γ/2π_MHz/T": 2.669, "Q_barn": 0.122, "natural_abundance_percent": 4.1, "tests_on_radicals": {"with s-like spin": {"all_electron_a_in_HSE06_MHz": 577, "VASP's_error_percent": {"HSE06": -2, "r²SCAN": -1, "PBEsol": 0}}, "VASP's_error_in_b_in_HSE06_percent": 3}}, "¹¹⁵In": {"I": "9/2", "γ/2π_MHz/T": 9.386, "Q_barn": 0.77, "natural_abundance_percent": 95.71, "tests_on_radicals": {"with s-like spin": {"all_electron_a_in_HSE06_MHz": 3007, "VASP's_error_percent": {"HSE06": -3, "r²SCAN": 0, "PBEsol": 1}}, "with pure p spin": {"all_electron_a_in_HSE06_MHz": -489, "VASP's_error_percent": {"HSE06": -3, "r²SCAN": 2, "PBEsol": -2}}, "VASP's_error_in_b_in_HSE06_percent": 0}}}, "about_the_shells": "No symmetry was imposed on the runs. The approximate point group has those of the crystal's operations that keep the nearby atoms within 0.07 Å (0.2 Å in a flexible network, if its bonds match), and the main spins and their couplings within 15%, in HSE06 or on a mesh if one was run. Spins and tensors are averaged over it, since the supercell and its k-point often have less symmetry than the defect. Where they split like nuclei by more than that, the group found is too low. A shell is the nuclei of one element that lie about as far from the defect's middle and whose principal values match within about 5% of the largest, by symmetry or by chance. Its values are their mean, and its place, neighbours and axis are those of one of them. Only the defect's own atoms, those with the most spin and the most strongly coupled are given, and none that lies nearly as close to the defect's image in the next cell. The values are for one frozen structure, whose spin can be gathered on fewer atoms than ESR finds. A real centre that hops or tunnels between like distortions shows their average, and one on another of the host's sites may differ.", "approximate_point_group": "C1", "shells": [{"nucleus": "¹¹⁹Sn", "count": 1, "role": "the defect's own", "place_Å": "0.00 0.94 -1.54", "from_the_nearest_atom_with_the_most_spin_Å": 4.86, "neighbours": "6 O at 2.01 to 2.14 Å", "spin_on_each_atom": {"HSE06": 0.0, "DD-PBE0": 0.0, "r²SCAN": 0.0}, "isotropic_a_MHz": {"HSE06": 9.96, "DD-PBE0": 9.66, "r²SCAN": 15.2}, "axial_b_MHz": {"HSE06": -0.41, "DD-PBE0": -0.41, "r²SCAN": -0.38}, "principal_values_in_HSE06_MHz": [10.4, 10.3, 9.14], "axis_of_b_in_HSE06": "0.17 0.82 -0.55"}, {"nucleus": "¹⁷O", "count": 1, "role": "the one with the most spin in HSE06", "place_Å": "-1.77 -1.95 1.94", "neighbours": "2 Zn at 1.97 to 1.98 Å and 1 Ga at 2.14 Å", "spin_on_each_atom": {"HSE06": 0.881, "DD-PBE0": 0.882, "r²SCAN": 0.771}, "spin_in_its_sphere_in_HSE06": {"s": 0.013, "p": 0.697}, "isotropic_a_MHz": {"HSE06": -50.2, "DD-PBE0": -50.0, "r²SCAN": -93.5}, "core's_part_of_a_in_HSE06_MHz": 110, "axial_b_MHz": {"HSE06": -129, "DD-PBE0": -129, "r²SCAN": -114}, "principal_values_in_HSE06_MHz": [-308, 78.7, 78.1], "axis_of_b_in_HSE06": "0.76 0.44 -0.48", "quadrupole_coupling_eQVzz/h_MHz": {"HSE06": -14.4, "DD-PBE0": -14.4, "r²SCAN": -12.1}, "η_in_HSE06": 0.05}, {"nucleus": "⁶⁹Ga", "count": 1, "place_Å": "-1.63 -1.88 4.07", "from_the_nearest_atom_with_the_most_spin_Å": 2.14, "neighbours": "5 O at 1.81 to 2.14 Å", "spin_on_each_atom": {"HSE06": -0.006, "DD-PBE0": -0.006, "r²SCAN": -0.007}, "spin_in_its_sphere_in_HSE06": {"s": -0.003, "p": -0.005, "d": 0.001}, "isotropic_a_MHz": {"HSE06": -53.2, "DD-PBE0": -52.9, "r²SCAN": -48.7}, "axial_b_MHz": {"HSE06": -0.8, "DD-PBE0": -0.8, "r²SCAN": -1.01}, "principal_values_in_HSE06_MHz": [-54.8, -52.7, -52.2], "axis_of_b_in_HSE06": "0.82 0.49 0.31", "quadrupole_coupling_eQVzz/h_MHz": {"HSE06": -20.0, "DD-PBE0": -20.0, "r²SCAN": -17.8}, "η_in_HSE06": 0.26}, {"nucleus": "¹⁷O", "count": 1, "place_Å": "-1.60 -3.77 3.79", "from_the_nearest_atom_with_the_most_spin_Å": 2.59, "neighbours": "2 Ga at 1.91 Å and 1 Zn at 1.99 Å", "spin_on_each_atom": {"HSE06": 0.037, "DD-PBE0": 0.036, "r²SCAN": 0.049}, "spin_in_its_sphere_in_HSE06": {"s": 0.001, "p": 0.034}, "isotropic_a_MHz": {"HSE06": -7.28, "DD-PBE0": -7.25, "r²SCAN": -7.75}, "core's_part_of_a_in_HSE06_MHz": 5.6, "axial_b_MHz": {"HSE06": -7.2, "DD-PBE0": -7.17, "r²SCAN": -9.04}, "principal_values_in_HSE06_MHz": [-21.7, -0.24, 0.08], "axis_of_b_in_HSE06": "0.21 -0.61 0.77", "quadrupole_coupling_eQVzz/h_MHz": {"HSE06": 4.79, "DD-PBE0": 4.8, "r²SCAN": 4.46}, "η_in_HSE06": 0.62}, {"nucleus": "⁶⁷Zn", "count": 1, "place_Å": "-3.33 -0.87 1.41", "from_the_nearest_atom_with_the_most_spin_Å": 1.97, "neighbours": "4 O at 1.94 to 2.00 Å", "spin_on_each_atom": {"HSE06": 0.007, "DD-PBE0": 0.007, "r²SCAN": 0.016}, "spin_in_its_sphere_in_HSE06": {"s": -0.004, "p": -0.006, "d": 0.016}, "isotropic_a_MHz": {"HSE06": -17.9, "DD-PBE0": -17.7, "r²SCAN": -19.5}, "axial_b_MHz": {"HSE06": -1.83, "DD-PBE0": -1.84, "r²SCAN": -2.61}, "principal_values_in_HSE06_MHz": [-21.5, -17.4, -14.7], "axis_of_b_in_HSE06": "0.15 0.45 0.88", "quadrupole_coupling_eQVzz/h_MHz": {"HSE06": 8.84, "DD-PBE0": 8.88, "r²SCAN": 8.54}, "η_in_HSE06": 0.92}, {"nucleus": "⁶⁷Zn", "count": 1, "place_Å": "-1.62 -3.86 1.43", "from_the_nearest_atom_with_the_most_spin_Å": 1.98, "neighbours": "4 O at 1.95 to 2.01 Å", "spin_on_each_atom": {"HSE06": 0.007, "DD-PBE0": 0.008, "r²SCAN": 0.017}, "spin_in_its_sphere_in_HSE06": {"s": -0.004, "p": -0.005, "d": 0.016}, "isotropic_a_MHz": {"HSE06": -17.5, "DD-PBE0": -17.4, "r²SCAN": -19.6}, "axial_b_MHz": {"HSE06": -1.81, "DD-PBE0": -1.82, "r²SCAN": -2.55}, "principal_values_in_HSE06_MHz": [-21.1, -17.3, -14.2], "quadrupole_coupling_eQVzz/h_MHz": {"HSE06": -9.14, "DD-PBE0": -9.17, "r²SCAN": -9.28}, "η_in_HSE06": 0.98}, {"nucleus": "¹⁷O", "count": 1, "place_Å": "-3.25 -0.89 3.78", "from_the_nearest_atom_with_the_most_spin_Å": 2.59, "neighbours": "2 Ga at 1.90 to 1.91 Å and 1 Zn at 1.99 Å", "spin_on_each_atom": {"HSE06": 0.034, "DD-PBE0": 0.034, "r²SCAN": 0.042}, "spin_in_its_sphere_in_HSE06": {"s": 0.001, "p": 0.031}, "isotropic_a_MHz": {"HSE06": -7.02, "DD-PBE0": -7.01, "r²SCAN": -6.46}, "core's_part_of_a_in_HSE06_MHz": 5.14, "axial_b_MHz": {"HSE06": -6.69, "DD-PBE0": -6.64, "r²SCAN": -7.94}, "principal_values_in_HSE06_MHz": [-20.4, -0.48, -0.17], "axis_of_b_in_HSE06": "-0.42 0.48 0.77", "quadrupole_coupling_eQVzz/h_MHz": {"HSE06": 4.89, "DD-PBE0": 4.89, "r²SCAN": 4.61}, "η_in_HSE06": 0.63}, {"nucleus": "¹¹⁵In", "count": 1, "place_Å": "1.63 -1.89 -1.48", "from_the_nearest_atom_with_the_most_spin_Å": 4.82, "neighbours": "6 O at 2.13 to 2.31 Å", "spin_on_each_atom": {"HSE06": 0.0, "DD-PBE0": 0.0, "r²SCAN": 0.0}, "isotropic_a_MHz": {"HSE06": -4.05, "DD-PBE0": -3.89, "r²SCAN": -7.0}, "axial_b_MHz": {"HSE06": 0.17, "DD-PBE0": 0.17, "r²SCAN": 0.2}, "principal_values_in_HSE06_MHz": [-4.25, -4.19, -3.7], "axis_of_b_in_HSE06": "0.78 -0.18 -0.60", "quadrupole_coupling_eQVzz/h_MHz": {"HSE06": 218, "DD-PBE0": 218, "r²SCAN": 208}, "η_in_HSE06": 0.47}], "agreement_between_methods": {"about": "Each is against HSE06. The overlap is 1 − Σ|s − s′|/Σ(|s| + |s′|) over all atoms, and is 1 where their spins are the same. The counts and the mean are over the shells above that have a principal value of 5 MHz or more in HSE06, and the mean is of the changes' sizes, in the principal value whose axis lies nearest to that of HSE06's largest. DD-PBE0 has nearly HSE06's share of exact exchange in this host, so their agreement is little test.", "DD-PBE0": {"overlap_of_the_atoms'_spins": 1.0, "shells_with_the_same_sign_of_a": "7 of 7", "same_strongest_shell": true, "mean_change_in_the_largest_principal_value_percent": 1}, "r²SCAN": {"overlap_of_the_atoms'_spins": 0.89, "shells_with_the_same_sign_of_a": "7 of 7", "same_strongest_shell": true, "mean_change_in_the_largest_principal_value_percent": 17}}, "host_crystal": {"space_group": "P2/m", "primitive_cell_Å": ["6.6346 0.0248 0.0275", "-1.6479 2.8543 0.0000", "1.6985 0.9806 8.6074"], "supercell_matrix": [[-2, -3, 1], [0, 3, -1], [-1, -3, -1]], "nearest_image_Å": 13.2}, "run_times": ["a rough start in PBEsol or PBEsol+U, an HSE06 relaxation, and the couplings in HSE06 and then in the three other methods, in VASP (167 atoms): 11,150 s on 32 vCPUs (AMD EPYC)."]}